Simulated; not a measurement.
{"formula": "Sc2Hf3Fe2", "space_group": "C2/m", "property": "electric field gradients and quadrupole couplings", "method": {"name": "r²SCAN", "program": "dft", "known_error": "In our tests on 74 crystals, none a known magnet or with a U, 83 quadrupole couplings lay typically 10% from the measured ones, but small ones can be far off, and in four salts with nearly degenerate d orbitals Fe's Mössbauer splittings were mostly 1.6 to 3 times too large."}, "notes": ["The gradients are for atoms at rest. Vzz is the tensor's principal value of largest size. A coupling is the size of eQVzz/h, for the isotope's tabulated quadrupole moment Q (Stone, IAEA, INDC(NDS)-0833, 2021). A site's number counts its element's sites in the structure's order.", "Spin–orbit coupling is left out, which can move the gradients at and beside Hf. In our tests it moved some heavy elements' by next to nothing, and Bi's in Bi₂Se₃ by over half.", "The gradients are those of the magnetic state, whose order, uneven filling of the orbitals or slight distortion can give a site a gradient or an asymmetry that the structure's symmetry forbids. Where it makes a site's atoms differ, the largest is given. An NQR line leaves out the hyperfine field of that order, which would split it.", "The remaining notes are on the crystal's structure and ground state.", "r²SCAN puts the magnetic metals Cr, Fe and Co too low in energy beside many of their compounds, so one that has been made can seem unstable, most of all where that element is among its competing phases.", "r²SCAN can give a metal moments that are too large, or that the real one lacks, and can choose the wrong order."], "caution": "Some of these results are doubtful; see the notes after them.", "values": {"sites": {"Sc": {"Vzz_1e21_V_per_m2": 1.91, "asymmetry": 0.0, "Vzz_axis": "at 85° to its shortest bond (to Fe)", "isotope": "45Sc", "quadrupole_coupling_size_MHz": 10.2, "highest_NQR_line_MHz": 2.18}, "Hf1": {"Vzz_1e21_V_per_m2": 17.5, "asymmetry": 0.58, "isotope": "177Hf", "quadrupole_coupling_size_MHz": 1427, "highest_NQR_line_MHz": 295}, "Hf2": {"Vzz_1e21_V_per_m2": 7.97, "asymmetry": 0.45, "isotope": "177Hf", "quadrupole_coupling_size_MHz": 650, "highest_NQR_line_MHz": 136}, "Fe": {"Vzz_1e21_V_per_m2": -2.65, "asymmetry": 0.42}}}, "structure": {"cell": {"a": 11.033, "b": 3.334, "c": 8.21, "beta": 116.68}, "sites": [["Sc", "4i", 0.3435, 0, 0.1897], ["Hf", "2a", 0, 0, 0], ["Hf", "4i", 0.1176, 0, 0.4377], ["Fe", "4i", 0.3259, 0, 0.7613]], "relaxed_in": "r²SCAN", "starting_structure": "a calculated one from the Alexandria database"}, "ground_state": {"method": "r²SCAN", "program": "dft", "energy_above_hull_meV_per_atom": 111, "magnetic_order": "antiferromagnetic"}, "notes_on_the_results": {"notes": ["At Hf1, Hf2 and Fe, a coarser mesh of k-points may change the gradient by up to a quarter, or by 0.04 × 10²¹ V/m² where it is small."]}, "run_times": {"this_property": ["r²SCAN single point with electric field gradients, 2 runs (7 atoms, spin-polarised): 3.4 min (1,458 k-points) and 4.2 min (2,904 k-points) on 16 vCPUs (AMD EPYC)."]}}